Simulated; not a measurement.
{"formula": "Gd2Ni12P7", "space_group": "P-6", "property": "magnetic ground state among collinear orders", "method": {"name": "r²SCAN", "program": "dft", "known_error": "On compounds whose moments are Gd's in our tests, it told rightly whether a magnet has a net moment or is an antiferromagnet in 74 of 88, and gave a net moment to 14 of the 68 antiferromagnets. Its competing phases and elements may have used any of our builds. Put on one zero, their energies agreed within 0.13 meV per atom in nine of ten, but about one magnetic run in fifty ended in another state."}, "notes": ["The moments are spins alone, and a site's is that within a sphere whose radius is about 0.4 of its atom's shortest bond.", "A label such as Gd1 counts that element's sites, in the structure's order.", "The polarisation is averaged over about 0.1 eV.", "r²SCAN can choose the wrong magnetic order in a metal."], "caution": "Some of these results are doubtful; see the notes after them.", "structure": {"cell": {"a": 8.992, "c": 3.686}, "sites": [["Gd", "1a", 0, 0, 0], ["Gd", "1d", "1/3", "2/3", 0.5], ["Ni", "3j", 0.099, 0.394, 0], ["Ni", "3j", 0.3935, 0.2108, 0], ["Ni", "3k", 0.0469, 0.7626, 0.5], ["Ni", "3k", 0.5476, 0.1211, 0.5], ["P", "1e", "2/3", "1/3", 0], ["P", "3j", 0.0727, 0.6298, 0], ["P", "3k", 0.2647, 0.0381, 0.5]], "relaxed_in": "r²SCAN", "starting_structure": "a calculated one from the Open Quantum Materials Database"}, "values": {"magnetic_order": "ferrimagnetic", "kind_of_order_is_decided_in_this_method": false, "net_moment_μB_per_formula_unit": 0.03, "magnetisation_T": 0.001, "site_moments_μB": {"Gd1": -7.04, "Gd2": 7.02}, "spin_polarisation_at_fermi_level_percent": 0, "list_of_orders": [{"order": "the ground state's order (spins opposed in none of the Gd1–Gd1 pairs at 3.69 Å and all of the Gd1–Gd2 pairs at 5.51 Å)", "energy_meV_per_magnetic_atom": -3.9}, {"order": "spins opposed in none of the Gd1–Gd1 pairs at 3.69 Å and 2/3 of the Gd1–Gd2 pairs at 5.51 Å", "energy_meV_per_magnetic_atom": -1.4}, {"order": "spins opposed in none of the Gd1–Gd1 pairs at 3.69 Å and 1/3 of the Gd1–Gd2 pairs at 5.51 Å", "energy_meV_per_magnetic_atom": -0.1}, {"order": "parallel spins", "energy_meV_per_magnetic_atom": 0}, {"order": "spins opposed in all of the Gd1–Gd1 pairs at 3.69 Å and half of the Gd1–Gd2 pairs at 5.51 Å", "energy_meV_per_magnetic_atom": 0.7}]}, "ground_state": {"method": "r²SCAN", "program": "dft", "energy_above_hull_meV_per_atom": 0}, "notes_on_the_results": {"notes": ["Another order lies about as low in the rougher runs, and the net moment is small, so the kind of order isn't decided.", "By their coarse meshes of k-points, the list's energies can be several meV off.", "Its opposed Gd moments are equal, as in an antiferromagnet, and it counts as ferrimagnetic only because no symmetry relates their sites. Spins are parallel out to 3.69 Å, and opposed in all of the Gd1–Gd2 pairs at 5.51 Å and in none of the Gd1–Gd1 pairs at 7.37 Å.", "This is the lowest state found from six collinear starts. The list's distances and energies, per Gd, are from rougher runs with fewer k-points, on the structure relaxed from parallel spins. With the full k-points, and relaxed only where that promised a gain, this state lies 4.3 meV per Gd below parallel spins. Relaxing this order promised next to no gain, so its structure is the one to which the parallel start relaxed. The list leaves out further states, from +0.2 up."]}}